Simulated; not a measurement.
{"formula": "Co2TiGa", "space_group": "Fm-3m", "property": "a structure, formation energy and energy above competing phases from up to four learned potentials", "method": {"name": "a look by learned potentials, starting from the crystal as relaxed in r²SCAN", "program": "UPET 0.3.1; MACE 0.3.16; ASE 3.30", "run_in": "the learned potential PET-OMATPES", "as_run": ["Learned potentials relaxed the crystal again, with its symmetry kept, so the structure and all values here come from their relaxations and not from DFT's. They give no moments and no gap. This is PET-OMATPES's structure."], "in_general": "Up to four learned potentials, and not DFT, relax the crystal, its elements and its likeliest competing phases: PET-MAD 1.6 and PET-OMATPES, which learned r²SCAN, and PET-OMat and MACE-MPA-0, which learned PBE. The first that suits it gives the values. None has dispersion or tells magnetic orders apart. For nine in ten dense, nonmagnetic crystals, volume was within 1% of r²SCAN's, and energy above competing phases within 25 meV per atom. ASE relaxes each structure, and our own scripts compare their energies. A gas is taken as a solid, with a fixed correction to r²SCAN's gas in the potentials that learned that functional.", "caveats": ["In our tests against r²SCAN, PET-OMATPES's formation energies were typically 0.1 eV too low for each Co (with a scatter of 0.1)."]}, "notes": ["potential | learned from | space group | volume (Å³ per atom) | formation energy (eV per atom) | height above the lowest mixture (meV per atom)", "In our tests against r²SCAN, PET-OMATPES's formation energies were typically 0.1 eV too low for each Co (with a scatter of 0.1).", "Fixed settings of the potentials' relaxations of a crystal and its competing phases, unless a run says otherwise: BFGS moves the atoms and the cell together, in steps of up to 0.15 Å, until the forces are under 0.003 eV/Å or ten energies in a row lie within 0.04 meV per atom. It stops after 300 steps, or fewer in a cell of over 20 atoms, and has then settled only if its energy moved by under 2 meV per atom in the last fifth of those steps."], "caution": "Some of these results are doubtful; see the notes after them.", "values": {"volume_in_a_learned_potential_at_its_own_relaxed_structure_in_Å³_per_atom": 12.15, "formation_energy_in_a_learned_potential_at_its_own_relaxed_structures_in_eV_per_atom": -0.513, "energy_above_competing_phases_in_a_learned_potential_at_its_own_relaxed_structures_in_meV_per_atom": -70}, "structure": {"cell": {"a": 5.817}, "sites": [["Co", "8c", 0.25, 0.25, 0.25], ["Ti", "4a", 0, 0, 0], ["Ga", "4b", 0.5, 0.5, 0.5]], "relaxed_in": "r²SCAN", "starting_structure": "a measured one from the Crystallography Open Database"}, "notes_on_the_results": {"notes": ["Learned potentials relaxed the crystal again, with its symmetry kept, so the structure and all values here come from their relaxations and not from DFT's. They give no moments and no gap. This is PET-OMATPES's structure.", "Relaxed Co₂TiGa: space group Fm-3m, 4 atoms in the primitive cell, 12.15 Å³ per atom, 8.04 g/cm³", "{\"group\": \"Fm-3m\", \"cell\": {\"a\": 5.794}, \"sites\": [[\"Co\", \"8c\", 0.25, 0.25, 0.25], [\"Ti\", \"4a\", 0, 0, 0], [\"Ga\", \"4b\", 0.5, 0.5, 0.5]]}", "Neighbours: Co has 4 Ti at 2.51 Å, 4 Ga at 2.51 Å and 6 Co at 2.90 Å. Ti has 8 Co at 2.51 Å and 6 Ga at 2.90 Å. Ga has 8 Co at 2.51 Å and 6 Ti at 2.90 Å.", "PET-OMATPES | r²SCAN | Fm-3m | 12.15 | −0.513 | −70", "PET-OMat | PBE | Fm-3m | 12.35 | −0.521 | −62", "MACE-MPA-0 | PBE | Fm-3m | 12.34 | −0.528 | −69", "Each potential's energies are on its own scale. It relaxed the elements too, and the listed phases that were likeliest to compete: 5 compounds of other formulas. In PET-OMATPES the energy above these competing phases is −70 meV per atom, which is the height above the mixture.", "PET-MAD is left out, since it learned from calculations without spin. Given the above, the following numbers count as no result, and can be far off. PET-MAD gave a volume of 11.97 Å³ per atom, a formation energy of −0.688 eV per atom and a height of −78 meV per atom above the lowest mixture.", "In each potential, the lowest mixture is 50% Ti₂Co₃Ga (from Alexandria, space group P-3m1) and 50% TiCo₃Ga₂ (from Alexandria, space group P-3m1), by atoms.", "Relaxing the crystal took 2 steps in PET-OMATPES (from PET-OMat's result), 2 steps in PET-OMat and 2 steps in MACE-MPA-0."]}, "run_times": {"this_calculation": ["The learned potentials MACE-MPA-0, PET-MAD, PET-OMat and PET-OMATPES, relaxation in each, 11 runs: from 15 s to 41 s (both of those: 2 atoms) on 4 vCPUs, summing to 4.7 min."]}}